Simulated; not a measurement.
{"defect": "interstitial O", "stack": "amorphous Al₂O₃ between Mo(110) electrodes with 6.2 more O per nm²", "series": ["Interstitial O, in a stack of amorphous Al₂O₃ between Mo(110) electrodes with 6.2 more O per nm², by its depth", "Interstitial O at the interface, for amorphous Al₂O₃ between electrodes, by the electrode", "Interstitials at interface 1, in a stack of amorphous Al₂O₃ between Mo(110) electrodes with 6.2 more O per nm², by the element"], "model": "The clean cell has 259 atoms and an area of 112 Å², with sides of 10.3 and 10.9 Å. It repeats the electrode and the oxide with no vacuum, so it's a shorted capacitor with two interfaces, whose outer planes of metal are 19.3 Å apart. The electrode is 5 atomic planes of bcc Mo(110). It has r²SCAN's lattice. The oxide has 7 O atoms beyond its formula for each interface. So thin a glass lies partly in layers along the electrodes. The learned potential PET-MAD melted the oxide and cooled it over 19 ps to its bulk's density, with springs that kept the electrode whole and the layers from mixing. r²SCAN took one of 3 such stacks, in which less space charge was frozen than in the lowest, tried 14 local disturbances on it (none of the last round lowered it by over 0.06 eV), and relaxed its atoms and period. It is one model, and a real interface has many structures. A barrier comes from a straight line through the oxide's inner potentials, extended towards the metal, though in a glass they can bend. ", "method": "Plane-wave PAW DFT, with waves that fade out about a cutoff of 510 eV and end at 561, a shifted 2×2×1 k-mesh and 0.2 eV of Gaussian smearing, extrapolated to none. The meta-GGA r²SCAN relaxed all the atoms. The screened hybrid HSE06, the meta-GGA LAK and the GGA PBEsol are single points on its structures. Each functional's last run had a search for lower electronic states, and a free spin unless a note says otherwise. A hybrid gives the oxide the widest gap of these, and is the least suited to the metal. The learned potential PET-MAD tried it in 14 voids of this region, and relaxed 30 more starts around the best. r²SCAN relaxed 4 of the resulting forms. Before r²SCAN's lowest form was chosen, another learned potential relaxed 64 distortions of the best so far, and r²SCAN relaxed 2 of the new forms that it gave. The lattice is the clean stack's. Every formation energy includes r²SCAN's step to a 4×4×1 mesh, which is −0.02 eV. The oxide's band edges are its bulk's in the same functional, lined up by the potential at its inner atoms. A glass's lie in the tails of its bands. The cell is neutral, so any charge on the defect comes from the electrodes, whose Fermi level sets it. Every value is for this cell's 8.9 × 10¹³ defects per cm², with no correction to a lone defect. Inside the oxide that density favours smaller charges, lowers a positive defect's levels and raises a negative one's. No value has vibrations or temperature.", "known_errors": "Against 10 measured barriers for electrons, in stacks with stoichiometric interfaces, HSE06 was 1.34 eV off on average (42% of their size), mostly too low. That failed our check, as it did no better between like cases than predicting no change. Against 8 measured barriers for electrons, in stacks with oxidised interfaces, HSE06 was 0.80 eV off on average (25% of their size), mostly too low. That failed our check, as it did no better between like cases than predicting no change. A defect's shift of the barrier had the measured sign in 9 of 9 cases in HSE06, as a median over sites, though 7 of those medians were under 0.1 eV. No formation energy or size of a shift was checked. Where this model's barriers differ from a real gate's, a defect inside the oxide can take another charge there, and its energy differs by about its charge times that. In r²SCAN, doubling the cell's area (at one k-point) lowered the formation energies of charged defects inside the oxide by 0.07 to 0.21 eV in HfO₂ (four cases, averaging 3.5% of their mean size) and by 0.4 to 0.5 eV in SiO₂ (three, 23%). It moved two in amorphous Al₂O₃ by −0.1 and +0.7 eV, the second of which had rebuilt the small cell's glass, and two at an interface by up to 0.06 eV. A harder search, from other random starts, agreed within 0.02 eV in 22 of 23 sampled cases, and lowered one O vacancy in a glass by 1.4 eV (23%). Both used only PET-MAD. Further starts from another learned potential lowered 5 of 50 cases by over 0.1 eV, by a median of 0.4 eV (19%) and up to 4.8, and the method says whether this case had those. No search annealed, so a lower form can still be missed, above all in a glass.", "conventions": "A formation energy exchanges atoms with O₂ molecules. Edges and peaks count from the Fermi level, and the near atoms' places from the defect, with z rising through the oxide from interface 1 to 2. The barrier runs from the Fermi level to the oxide's conduction edge. The bands' shift fades towards a far electrode because the two are shorted. The barrier's shift follows that of the bands back to the nearer interface, and a positive one raises the electrode's effective work function. A peak is one in the density of Kohn–Sham states on the oxide's atoms near the defect, between −5 and +2.8 eV, and isn't a charge transition level. An orbital of both spins that lay wholly on those atoms would count as two states.", "formation_energy_eV": {"HSE06": -4.48, "LAK": -4.66, "r²SCAN": -4.77, "PBEsol": -4.71}, "electron_barrier_of_the_clean_interface_eV": {"HSE06": 1.79, "LAK": 1.5, "r²SCAN": 1.46, "PBEsol": 1.01}, "shift_of_that_barrier_eV": {"HSE06": 0.3, "LAK": 0.32, "r²SCAN": 0.3, "PBEsol": 0.26}, "agreement_of_the_functionals": {"formation_energy": "the same sign in all, with a spread of 0.29 eV, or 6% of its mean size", "shift_of_the_barrier": "the same sign in all, with a spread of 0.06 eV, or 20% of its mean size"}, "relaxed_structure": {"r²SCAN": {"bonds_angstrom": {"O260": {"Al201": 1.82, "Mo72": 2.1, "Mo76": 2.13, "Mo79": 2.26}}, "new_bonds_between_host_atoms_angstrom": {"Mo78–O165": 2.14, "O165–Al217": 1.92}, "broken_bonds_angstrom": {"Mo72–O165": 4.34, "Mo76–O165": 3.82, "O165–Al201": 3.2}, "largest_move_of_a_host_atom_angstrom": {"within 5 Å": 2.5, "beyond": 0.21}, "near_atoms_angstrom": {"O260": [0.0, 0.0, 0.0], "Al201": [0.21, 0.54, 1.72], "Mo72": [-1.0, 1.45, -1.13], "Mo76": [-0.65, -1.55, -1.32], "Mo79": [1.67, 0.84, -1.27], "O163": [-0.69, 2.0, 1.3], "O147": [1.09, -1.51, 2.02], "O165": [2.74, -0.42, 0.02], "O216": [-2.84, 0.77, -0.06], "O130": [1.92, 0.96, 2.11], "O248": [-2.35, -1.97, 0.19], "O247": [0.59, -3.01, -0.23], "Mo80": [2.11, -1.89, -1.41], "O152": [-0.34, 0.09, 3.38], "O250": [2.46, 2.51, 0.04], "Mo59": [0.39, -0.29, -3.5], "Al217": [2.97, -0.62, 1.92]}}}, "other_minima_without_the_electronic_search": {"r²SCAN": [{"eV_higher": 0.53, "bonded_to": "three Mo and one Al"}, {"eV_higher": 0.67, "bonded_to": "three Mo and one Al"}, {"eV_higher": 0.91, "bonded_to": "two Al and one Mo"}]}, "electrons": {"HSE06": {"oxide_edges_nearest_the_defect_in_the_clean_stack_eV": {"valence": -3.65, "conduction": 1.79}, "those_edges_as_the_layer_of_defects_shifts_them_eV": {"valence": -3.43, "conduction": 2.0}, "peaks_that_it_adds_in_that_gap": "none found", "bader_electrons_gained_by_the_electrode": -1.02, "bader_charges": {"O260": -1.38, "Al201": 2.57, "Mo72": 0.69, "Mo76": 0.77, "Mo79": 0.69}, "their_changes_from_the_clean_stack": {"Al201": 0.0, "Mo72": 0.07, "Mo76": 0.09, "Mo79": 0.32}, "spin_on_the_near_atoms_muB": 0.0, "shift_of_the_oxide's_bands_eV_by_distance_from_that_interface": {"4 Å": 0.22, "7 Å": 0.21, "10 Å": 0.18, "13 Å": 0.13, "16 Å": 0.07}}, "LAK": {"oxide_edges_nearest_the_defect_in_the_clean_stack_eV": {"valence": -2.98, "conduction": 1.5}, "those_edges_as_the_layer_of_defects_shifts_them_eV": {"valence": -2.75, "conduction": 1.73}, "peaks_that_it_adds_in_that_gap": "none found", "bader_electrons_gained_by_the_electrode": -1.03, "bader_charges": {"O260": -1.39, "Al201": 2.59, "Mo72": 0.68, "Mo76": 0.78, "Mo79": 0.67}, "their_changes_from_the_clean_stack": {"Al201": 0.0, "Mo72": 0.07, "Mo76": 0.09, "Mo79": 0.31}, "spin_on_the_near_atoms_muB": 0.0, "shift_of_the_oxide's_bands_eV_by_distance_from_that_interface": {"4 Å": 0.22, "7 Å": 0.21, "10 Å": 0.19, "13 Å": 0.13, "16 Å": 0.07}}, "r²SCAN": {"oxide_edges_nearest_the_defect_in_the_clean_stack_eV": {"valence": -2.92, "conduction": 1.46}, "those_edges_as_the_layer_of_defects_shifts_them_eV": {"valence": -2.7, "conduction": 1.67}, "peaks_that_it_adds_in_that_gap": "none found", "bader_electrons_gained_by_the_electrode": -1.0, "bader_charges": {"O260": -1.37, "Al201": 2.58, "Mo72": 0.68, "Mo76": 0.76, "Mo79": 0.68}, "their_changes_from_the_clean_stack": {"Al201": 0.0, "Mo72": 0.07, "Mo76": 0.08, "Mo79": 0.32}, "spin_on_the_near_atoms_muB": 0.0, "shift_of_the_oxide's_bands_eV_by_distance_from_that_interface": {"4 Å": 0.21, "7 Å": 0.2, "10 Å": 0.18, "13 Å": 0.12, "16 Å": 0.07}}, "PBEsol": {"oxide_edges_nearest_the_defect_in_the_clean_stack_eV": {"valence": -2.6, "conduction": 1.01}, "those_edges_as_the_layer_of_defects_shifts_them_eV": {"valence": -2.42, "conduction": 1.2}, "peaks_that_it_adds_in_that_gap": "none found", "bader_electrons_gained_by_the_electrode": -0.94, "bader_charges": {"O260": -1.31, "Al201": 2.52, "Mo72": 0.66, "Mo76": 0.73, "Mo79": 0.67}, "their_changes_from_the_clean_stack": {"Al201": 0.0, "Mo72": 0.06, "Mo76": 0.07, "Mo79": 0.31}, "spin_on_the_near_atoms_muB": 0.0, "shift_of_the_oxide's_bands_eV_by_distance_from_that_interface": {"4 Å": 0.19, "7 Å": 0.18, "10 Å": 0.15, "13 Å": 0.11, "16 Å": 0.06}}}, "run_times": ["survey of an interstitial's places with the learned potential PET-MAD (260 atoms): 194 s on 16 vCPUs (AMD EPYC).", "search of the defect's forms with the learned potential PET-MAD (260 atoms): 316 s on 16 vCPUs (AMD EPYC).", "relaxation with r²SCAN, 7 runs (259 to 260 atoms): 69 to 528 s each on 16 vCPUs (AMD EPYC).", "single point with r²SCAN, 4 runs (259 to 260 atoms): 273 to 1,055 s each on 16 vCPUs (AMD EPYC).", "relaxations with a learned potential, and not DFT (260 atoms): 11 s on one shared H100.", "single point with HSE06 (259 atoms): 155 s on one H200.", "single point with HSE06 (260 atoms): 193 s on one H100.", "single point with LAK, 2 runs (259 to 260 atoms): 894 to 1,626 s each on 16 vCPUs (AMD EPYC).", "single point with PBEsol, 2 runs (259 to 260 atoms): 379 to 652 s each on 16 vCPUs (AMD EPYC)."]}